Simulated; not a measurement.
{"formula": "KNaPuBr6", "space_group": "P-31c", "property": "electric field gradients and quadrupole couplings", "method": {"name": "r²SCAN+U (U = 1 eV on Pu)", "program": "dft", "known_error": "In our tests on 74 crystals, none a known magnet or with a U, 83 quadrupole couplings lay typically 10% from the measured ones, but small ones can be far off, and in four salts with nearly degenerate d orbitals Fe's Mössbauer splittings were mostly 1.6 to 3 times too large."}, "notes": ["The gradients are for atoms at rest. Vzz is the tensor's principal value of largest size. A coupling is the size of eQVzz/h, for the isotope's tabulated quadrupole moment Q (Stone, IAEA, INDC(NDS)-0833, 2021).", "Spin–orbit coupling is left out, which can move the gradients at and beside Pu. In our tests it moved some heavy elements' by next to nothing, and Bi's in Bi₂Se₃ by over half.", "The remaining notes are on the crystal's structure and ground state.", "r²SCAN+U can choose the wrong magnetic order, or give one to a crystal that really has none."], "caution": "Some of these results are doubtful; see the notes after them.", "structure": {"cell": {"a": 7.461, "c": 13.846}, "sites": [["K", "2b", 0, 0, 0], ["Na", "2c", "1/3", "2/3", 0.25], ["Pu", "2d", "2/3", "1/3", 0.25], ["Br", "12i", 0.0194, 0.3725, 0.6354]], "relaxed_in": "r²SCAN+U (U = 1 eV on Pu)", "starting_structure": "a calculated one from the Alexandria database"}, "values": {"sites": {"K": {"Vzz_1e21_V_per_m2": 0.113, "asymmetry": 0.83, "isotope": "39K", "quadrupole_coupling_size_MHz": 0.165, "highest_NQR_line_MHz": 0.091}, "Na": {"Vzz_1e21_V_per_m2": 0.128, "asymmetry": 0.83, "isotope": "23Na", "quadrupole_coupling_size_MHz": 0.323, "highest_NQR_line_MHz": 0.179}, "Pu": {"Vzz_1e21_V_per_m2": null}, "Br": {"Vzz_1e21_V_per_m2": 13.8, "asymmetry": 0.4, "Vzz_axis": "towards a neighbouring Pu", "isotope": "79Br", "quadrupole_coupling_size_MHz": 103, "highest_NQR_line_MHz": 52.8}}}, "ground_state": {"method": "r²SCAN+U", "program": "dft", "energy_above_hull_meV_per_atom": 10, "magnetic_order": "ferromagnetic", "kind_of_order_is_decided_in_this_method": false}, "notes_on_the_results": {"notes": ["In 10²¹ V/m², Vzz comes out as −20.8 (asymmetry 0.11) at Pu. That isn't given as a value, since the f shell may be partly filled, and this calculation can't be relied on for which of its orbitals are filled.", "By Löwdin's projections, Br's p orbital along the axis of Vzz holds 1.72 electrons, and the two across it 1.85 each on average. These counts move charge from anions to cations, so they compare only between sites with like neighbours, and to about 0.03 electron. In our tests an imbalance of under 0.2 electron followed the gradient poorly.", "The gradients are those of the magnetic state, whose order, uneven filling of the orbitals or slight distortion can give a site a gradient or an asymmetry that the structure's symmetry forbids. Where it makes a site's atoms differ, the largest is given. Vzz runs from +12.2 to +13.8 at Br. An NQR line leaves out the hyperfine field of that order, which would split it.", "Where the asymmetry is near 1, Vzz's sign and axis say little.", "The remaining notes are on the crystal's structure and ground state.", "The ground state's moments on plutonium are the spins alone, without the orbital moments that spin–orbit coupling brings. The real moments on plutonium, and their order, may be quite different, or they may vanish.", "The magnetic order is undecided, since the lowest states are too close to rank with confidence. The spins lie 7.4 Å or more apart and hardly couple, so they would be paramagnetic at all but the lowest temperatures.", "An order of the f orbitals strains the crystal by up to 1.2% and shifts atoms by up to 0.05 Å, which is averaged out in the structure that is given.", "The electrons with a U may settle in several states, and this is the lowest that a search found in this cell. An order of f orbitals can distort a crystal far more here than it really does."]}, "run_times": {"this_property": ["r²SCAN+U single point with electric field gradients (18 atoms, 60 k-points, spin-polarised): 36 s on 16 vCPUs (AMD EPYC).", "r²SCAN+U single point (18 atoms, 60 k-points, spin-polarised): 42 s on 16 vCPUs (AMD EPYC).", "Together these used 21 vCPU-minutes."]}}